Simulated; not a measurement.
{"formula": "Al2O3", "space_group": "R-3c", "property": "point defect", "of": {"defect": "Be on Al's site"}, "method": {"name": "HSE06 supercell at one k-point, with the atoms relaxed from where r²SCAN left them after a search in PBEsol, and corrected for its size, with r²SCAN's changes of energy in a larger supercell of 190 atoms", "program": "VASP 6.6.1, with our DFT code for the band gap and the permittivities, and pydefect 0.10.1 for the correction", "known_error": "Only two deep acceptors' levels were checked, which were 0.06 and 0.13 eV deeper than measured; it binds localised holes less deeply than our study in r²SCAN, by up to 2 eV in the widest gaps; those tests had no larger supercell and no relaxation in the hybrid."}, "notes": ["Charges from +3 to −1 were calculated, in a supercell of 80 atoms whose images lie 9.5 Å apart. There, at one mean-value k-point, away from Γ, VASP relaxed 28 defect structures with PBEsol, and then, with r²SCAN, the best at each charge that the defect held. A relaxation stops, often at its first step in the second functional, once it is predicted to gain under 4 meV more in the first or 8 meV in the second, and that gain is counted. One that runs out of steps may have up to 50 meV left. The size correction (after Kumagai and Oba) uses a static permittivity of 9.3 to 11.3 by axis.", "The remaining notes are on the crystal's structure and ground state.", "The gap in r²SCAN is typically 20 to 30% too narrow, by our tests."], "caution": "Some of these results are doubtful; see the notes after them.", "structure": {"cell": {"a": 4.759, "c": 12.995}, "sites": [["Al", "12c", 0, 0, 0.1481], ["O", "18e", 0.3064, 0, 0.25]], "relaxed_in": "r²SCAN", "starting_structure": "a measured one from the Crystallography Open Database"}, "values": {"host_band_gap_eV": 8.09, "stable_charges": [3, 1, 0, -1], "transition_levels": [{"charges": "+3/+1", "above_valence_band_eV": 0.24, "below_conduction_band_eV": 7.85}, {"charges": "+1/0", "above_valence_band_eV": 0.81, "below_conduction_band_eV": 7.28}, {"charges": "0/-1", "above_valence_band_eV": 1.22, "below_conduction_band_eV": 6.88}], "capture_of_a_carrier": {"charge_before": 0, "captures": "electron", "zero_phonon_line_eV": 6.88, "relaxation_energy_eV": 1.44, "mean_phonon_energy_meV": 79, "huang_rhys_factor": 18.3, "classical_barrier_to_nonradiative_capture_eV": 5.12, "emission_peak_if_radiative_eV": 5.44, "emission_width_at_300_K_eV": 0.83}}, "ground_state": {"method": "r²SCAN", "program": "our DFT code", "energy_above_hull_meV_per_atom": 0, "magnetic_order": "none"}, "notes_on_the_results": {"notes": ["VASP then relaxed the perfect cell and six of the defect's structures in HSE06, on the same lattice. The perfect cell's atoms hardly moved. The valence-band top is the perfect cell's highest level, moved by r²SCAN's step from its k-point to the true top, and the gap of 8.1 eV is HSE06's by our DFT code.", "With r²SCAN, VASP also relaxed the states that are stable or nearly so in a larger supercell, of 190 atoms whose images lie 12.7 Å apart, and corrected them likewise. That changed their energies by +0.03 eV at +3, +0.04 eV at +2, +0.06 eV at +1, +0.01 eV at 0 and −0.02 eV at −1. HSE06 wasn't run in that cell, and its energies at those charges are given the same changes.", "As the Fermi level rises through the gap, the defect's charge goes from +3 to +1, then 0, then −1. (+3/+1) lies 0.24 eV above the valence-band top and 7.85 eV below the conduction-band bottom. It takes more than one electron at once (negative U), and there the charge +2 lies 0.19 eV higher. (+1/0) lies 0.81 eV above the valence-band top and 7.28 eV below the conduction-band bottom. (0/−1) lies 1.22 eV above the valence-band top and 6.88 eV below the conduction-band bottom.", "Counting from the valence-band top, the study from r²SCAN's energies, in the same gap, has (+3/0) unsettled at 0.10 eV; (0/−1) at 2.13 eV. That study's energy at a charge of 0 isn't plain r²SCAN's, whose self-interaction tends to spread a carrier. The trapped hole's energy is taken from its orbital, as calculated in the same structure without that carrier.", "At a charge of −1, it has 3 O at 1.65 Å, where Al had 6 O at 1.86 to 1.97 Å, and lies 0.5 Å off the site. At a charge of 0, with one unpaired electron and 72% of the atoms' spin on one O, it has 3 O at 1.60 Å, where Al had 6 O at 1.86 to 1.97 Å, and lies 0.7 Å off the site. At a charge of +1, it has 4 O at 1.61 to 1.76 Å, where Al had 6 O at 1.86 to 1.97 Å, and lies 0.5 Å off the site, and one O atom has moved 0.9 Å off its site. At a charge of +3, it has 4 O at 1.56 to 1.71 Å, where Al had 6 O at 1.86 to 1.97 Å, and lies 0.8 Å off the site, and one O atom has moved 1.5 Å towards the defect's site.", "The defect's own relaxation in HSE06 gained 0.13 eV at +3, 0.04 eV at +2, 0.04 eV at +1, 0.26 eV at 0 and 0.01 eV at −1. With self-interaction taken out, the study in r²SCAN traps a hole 2.13 eV from the valence-band top, at a charge of 0. Methods can differ by half an eV or more on such a carrier, even on one structure.", "At a charge of 0 the defect can capture an electron from the conduction-band bottom, which frees 6.88 eV. The atoms then move, by 1.6 amu^½ Å in mass-weighted distance, and give 1.44 eV to phonons, so the emission peaks at 5.44 eV. Of that relaxation, 0.44 eV is the correction for the cell's size, mostly for the ions' polarisation beyond it. The motion and its forces are only those within the cell. By the forces that set off that motion, the phonons' mean energy is 79 meV, and so the Huang–Rhys factor is 18. That makes the band 0.79 eV wide at half its height in the cold, and 0.83 eV at 300 K. The two states' parabolas cross 5.1 eV up, which is the classical barrier to capture without light. Any error in HSE06's gap passes into these energies. Stiff modes rule the phonons' mean energy, so the Huang–Rhys factor is a lower bound. In our one test, HSE06 put the emission of C in GaN 0.6 eV too low.", "That near the valence-band top, and at so high a charge, (+3/+1) may not lie in the gap at all, given the error of the correction for the cell's size.", "This Be has no valence electron left to give once the defect's charge is −1, so at +1 and +3 the further holes are on the host's atoms, some of which may have formed a new bond. Only the nearest neighbours are listed, so longer bonds may be left out.", "In the study in r²SCAN, the last hole at a charge of +3 and +1 is bound hardly more deeply, if at all, than one that traps itself in the perfect crystal, which gains 0.81 eV with its self-interaction avoided. So it may belong or pass to the host, and those charges may not be stable. HSE06 often makes so wide a gap too narrow, by a few tenths of an eV or, in the widest, by over 2 eV, so levels may lie further from one edge or both than is given, and one just inside the true gap may be missed."]}, "run_times": {"this_property": ["Our DFT code, r²SCAN single point (10 atoms, 100 k-points): 6 s on 4 vCPUs (Intel Xeon).", "Our DFT code, HSE06 single point with band energies (10 atoms, 4×4×4 k-mesh, bands at 1 k-point): 9 s on 16 vCPUs (AMD EPYC).", "Our DFT code, r²SCAN single point with band energies (10 atoms, 6×6×6 k-mesh, bands at 4 k-points): 5 s on 4 vCPUs (Intel Xeon).", "Our DFT code, r²SCAN DFPT Γ-point phonons, permittivity and Born charges with their ground state (10 atoms, 100 k-points, 100-point k-mesh for the density and further k-points of its own for the field's response): 9 s on 16 vCPUs (AMD EPYC).", "pydefect, finite-size charge corrections, 44 runs: 1 to 3 s each on 4 vCPUs, summing to 1.7 min.", "Its runs, timed or not, include those on the perfect crystal, and the semilocal search for the defect's structures."]}}